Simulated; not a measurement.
{"formula": "GdNi12B6", "space_group": "Cmc2_1", "property": "orbital make-up of the electronic states", "method": {"name": "r²SCAN, with Löwdin's projections of the states", "program": "our DFT code", "known_error": "In our tests on 61 crystals, our DFT code and VASP agreed within 0.05 eV on a centre and 1 point on a share nine times in ten, but another choice of orbitals often changes a share by 10 to 60% of itself, and typically moves a centre by 0.1 eV, or by 0.3 for an early metal's d and 0.7 for a metal's p."}, "notes": ["Our DFT code projects the states on free atoms' orbitals, made orthogonal by Löwdin's method, and our own script averages over energy, so counts and shares are approximate.", "A shell's centre is the mean energy of the middle 80% of its filled states, over all its element's atoms, and its marks are the means around their 10% and 90% points. Its count includes its share of the bonds, so a formally empty shell has one too.", "r²SCAN puts Gd's filled 4f states about 3 eV too high, and its empty ones too low.", "Energies are from the Fermi level, and states are counted down to −12 eV, or −17 for Gd 5d and B 2p. A shell may have gaps between its marks, so its centre is a mean and needn't be a level. Weight in a distant band can pull a mark far out, and the centre too.", "Densities of states are of both spins, and are converged to about 5%, except beside narrow peaks and in dips. Those at the Fermi level are averaged over about 0.1 eV, so beside a steep edge they take in its tail.", "The rest of the states lies in shells that aren't named, such as most elements' outer s, or in no orbital, as between the atoms. Most metals' empty p shells aren't projected on, so their neighbours' counts and shares take in part of that weight.", "The d shell of Gd is wide enough to take in part of the neighbours' states, so its weight in the filled states and at the Fermi level can be too high.", "These states are calculated without spin–orbit coupling, which would split Gd 4f.", "The remaining notes are on the crystal's structure and ground state.", "r²SCAN can choose the wrong magnetic order in a metal."], "caution": "The crystal's structure or ground state is in some doubt; see the notes after the results.", "structure": {"cell": {"a": 9.487, "b": 7.308, "c": 10.915}, "sites": [["Gd", "4a", 0, 0.1673, 0.0008], ["Ni", "4a", 0, 0.2201, 0.3979], ["Ni", "4a", 0, 0.432, 0.5801], ["Ni", "8b", 0.1315, 0.3264, 0.7631], ["Ni", "8b", 0.1314, 0.3429, 0.2218], ["Ni", "8b", 0.1324, 0.0137, 0.2419], ["Ni", "8b", 0.1822, 0.1865, 0.5603], ["Ni", "8b", 0.1922, 0.4646, 0.4299], ["B", "4a", 0, 0.163, 0.6611], ["B", "4a", 0, 0.4876, 0.3403], ["B", "8b", 0.2066, 0.1935, 0.3754], ["B", "8b", 0.2151, 0.4591, 0.6122]], "relaxed_in": "r²SCAN", "starting_structure": "a calculated one from the Materials Project"}, "values": {"filled_shells": {"Gd 5d": {"electrons_per_atom": 2.0, "centre_eV": -3.09, "lower_mark_eV": -7.7, "upper_mark_eV": -0.6}, "Gd 4f": {"electrons_per_atom": 7.1, "centre_eV": -5.45, "lower_mark_eV": -5.5, "upper_mark_eV": -5.4}, "Ni 3d": {"electrons_per_atom": 8.8, "centre_eV": -2.43, "lower_mark_eV": -4.7, "upper_mark_eV": -0.8}, "B 2p": {"electrons_per_atom": 2.7, "centre_eV": -4.61, "lower_mark_eV": -7.0, "upper_mark_eV": -1.9}}, "states_at_the_fermi_level_per_eV_per_atom": 0.44, "mean_states_per_eV_per_atom_in_ranges_from_the_fermi_level": {"−1.5 to 0 eV": 1.08, "−0.3 to 0 eV": 0.47, "0 to 0.3 eV": 0.44, "0 to 1.5 eV": 0.38}, "shares_at_the_fermi_level_percent": {"Ni 3d": 67, "B 2p": 17, "Gd 5d": 5, "the rest": 10}, "states_at_the_fermi_level_per_eV_per_atom_of_its_element": {"Gd 5d": 0.46, "Gd 4f": 0.03, "Ni 3d": 0.48, "B 2p": 0.24}}, "ground_state": {"method": "r²SCAN", "program": "our DFT code", "energy_above_hull_meV_per_atom": 0, "magnetic_order": "antiferromagnetic", "kind_of_order_is_decided_in_this_method": false}, "notes_on_the_results": {"notes": ["Within 1.5 eV of the Fermi level the density of states, per eV and atom and averaged over about 0.1 eV, is highest (1.92) at the lower end of that range. Within 1.5 eV of the Fermi level it is lowest (0.29) at +1.25 eV.", "The remaining notes are on the crystal's structure and ground state.", "The magnetic order is undecided, since the lowest states are too close to rank with confidence."]}, "run_times": {"this_property": ["Our DFT code, r²SCAN single point with density of states (38 atoms, 144 k-points, 864-point k-mesh for the density of states, spin-polarised): 35 min on 16 vCPUs (Intel Xeon)."]}}